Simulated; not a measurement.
{"formula": "CsFeCl3·2H2O", "space_group": "Pcca", "property": "lattice thermal conductivity", "of": {"temperature_K": 300}, "method": {"name": "harmonic phonons by finite displacements in r²SCAN+U", "program": "Our DFT code for the forces and phonopy 4.13 for the interpolation, with our own scripts for the force constants and sums", "known_error": "In our tests of r²SCAN, 11 of 136 crystals with a measured structure had an imaginary mode, and in 7 crystals whose lowest mode was at 20i to 73i cm⁻¹, VASP's lay within 9 cm⁻¹ of it."}, "notes": ["Wavevectors q are in the reciprocal axes of the conventional cell.", "The remaining notes are on the crystal's structure and ground state.", "In our tests on five chlorides and bromides, the gap in r²SCAN with a U was up to 1.5 eV too narrow.", "r²SCAN+U can choose the wrong magnetic order, or give one to a crystal that really has none."], "caution": "Some of these results are doubtful; see the notes after them.", "values": {"conductivity_W_per_m_K": null}, "structure": {"cell": {"a": 8.953, "b": 7.286, "c": 11.382}, "sites": [["Cs", "4d", 0.25, 0, 0.1465], ["Fe", "4c", 0, 0.4727, 0.25], ["O", "8f", 0.0688, 0.3141, 0.867], ["H", "8f", 0.0214, 0.3132, 0.9443], ["H", "8f", 0.1764, 0.3063, 0.881], ["Cl", "4e", 0.25, 0.5, 0.1512], ["Cl", "8f", 0.088, 0.2322, 0.3896]], "relaxed_in": "r²SCAN+U (U = 2.5 eV on Fe)", "starting_structure": "a measured one, of the deuterated compound, from the Crystallography Open Database"}, "ground_state": {"method": "r²SCAN+U", "program": "our DFT code", "energy_above_hull_meV_per_atom": 0, "magnetic_order": "antiferromagnetic"}, "notes_on_the_results": {"notes": ["No conductivity was calculated, since the Boltzmann equation needs every phonon to be real.", "There are imaginary modes at 8 of the 8 wavevectors that were calculated. The lowest calculated mode is 101i cm⁻¹ at q = (0, 1/2, 0). It has 83% of its kinetic energy on Cl and 14% on O. Cl moves furthest. So the crystal would distort at 0 K, unless zero-point motion prevents it. Heat can make such a structure stable, which harmonic phonons can't show."]}, "run_times": {"this_property": ["Our DFT code, r²SCAN+U single point, 157 runs (spin-polarised): from 44 s (44 atoms, 32 k-points) to 10 min (88 atoms, 16 k-points) on 16 vCPUs, summing to 14 h.", "Our DFT code, PBEsol+U single point, 2 runs (44 atoms, 18 k-points, spin-polarised): 59 to 65 s each on 4 vCPUs (AMD EPYC).", "Our DFT code, PBEsol+U single point (44 atoms, 72 k-points, spin-polarised): 52 s on 16 vCPUs (AMD EPYC).", "Our DFT code, PBEsol+U search for the lowest filling of the orbitals (44 atoms, 4 k-points, spin-polarised, light settings): 79 s on 4 vCPUs (AMD EPYC).", "Our DFT code, PBEsol+U relaxation (44 atoms, 18 k-points, spin-polarised, 7 steps): 41 s on 16 vCPUs (AMD EPYC).", "Our DFT code, PBEsol+U single point with band energies, 2 runs (44 atoms, 72 k-points, spin-polarised): 50 s (bands at 10 k-points) and 84 s (bands at 44 k-points) on 16 vCPUs (AMD EPYC).", "Our DFT code, PBEsol+U DFPT permittivity and Born charges with their ground state (44 atoms, 18 k-points, 4×4×4 k-mesh for the field's response in a reduced basis, spin-polarised): 9.1 min on 16 vCPUs (AMD EPYC).", "phonopy, phonon spectrum and thermal properties from given force constants (44 atoms): 11 s on 4 vCPUs (AMD EPYC).", "phonopy, phonon density of states from given force constants (44 atoms): 5 s on 4 vCPUs (AMD EPYC).", "Together these used 234 vCPU-hours."]}}